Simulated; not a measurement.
{"material": "amorphous SiO₂/largely crystalline HfO₂ with an oxide layer of 50% Gd and 50% Yb", "family": "dipole layers between amorphous silica and largely crystalline hafnia", "design": {"dopant": "Gd", "codopant": "Yb", "share": 50}, "added_cations_1e14_per_cm2": {"Gd": 3.63, "Yb": 3.63}, "method": "Learned potentials made this structure. NEP89 quenched the two films, and PET-MAD relaxed them, and then, with every mass set to 25 u, melted the middle of the stack at 5000 K, held it at 3200 K for 4.5 ps, cooled it to 1400 K in 9 ps and then to 100 K, and relaxed it. r²SCAN in VASP at 420 eV (PAW, Γ point, dipole correction) then relaxed it for up to 12 steps, towards 0.12 eV/Å. Atoms tagged 0 stayed where the potentials put them, and those tagged 2 moved as one body. A threshold shift is the vacuum step of a blank, which is the same stack with a layer of HfO₂, less this stack's. The learned potential is poor for open 4f shells, so it melted Y in place of Gd, and only the DFT relaxation tells the two apart. There Gd is trivalent, with its 4f electrons held in the core, so their levels are left out of the gap. The learned potential is poor for open 4f shells, so it melted Lu in place of Yb, and only the DFT relaxation tells the two apart. There Yb is trivalent, with its 4f electrons held in the core, so their levels are left out of the gap. Our DFT code has no PAW file of Eu, Gd or Yb with 4f in the core, so VASP calculated these cells. The undoped ones are our DFT code's.", "check_against_measurements": "This method missed its check: for six elements, differences between mean shifts were 0.32 V off, where 0.25 was allowed and predicting no change gives 0.44. That supports a large change's direction, and not its size. The other quantities are unchecked. Measured with Gd alone, in other stacks: about −0.35 V from a cap of unknown dose, though +0.11 V without the gate's silicon overlayer (Caraveo-Frescas et al., Applied Physics Letters, 2012). No measured shift was compared for Yb.", "limits": "There is no silicon channel, gate metal or fixed charge, and the layer was put at the interface by hand. The potentials have no explicit long-range electrostatics. PET-MAD's energies favour large dipoles more than r²SCAN's do, so it probably exaggerates differences between layers. The slab's free faces can set its gap. The melt's height is fixed by an assumed volume for each oxide, which the added thickness mostly repeats.", "note": "This is one small glass. Its step scatters from glass to glass by 0.6 to 1.2 V, depending on the layer, so only the mean of many is a prediction. A state's shares are of its weight inside VASP's PAW spheres, and another division would give other shares.", "zero_of_the_shifts": "The blank only adds HfO₂ to HfO₂, which should shift nothing, yet its vacuum step lies 0.26 ± 0.05 V from that of the stack with no layer, for an unknown cause. So the zero of these shifts is unsure by about that much, and those from the blank were mostly more negative than the measured ones.", "threshold_shift_of_all_cells_V": {"mean": -0.424, "standard_error": 0.083, "cells": 128, "mean_from_the_stack_with_no_layer": -0.159}, "r2SCAN": {"vacuum_step_hafnia_less_silica_eV": -1.082, "slab_gap_eV": 4.145, "highest_filled_state_shares": {"Si": 0.0, "O": 0.91, "Hf": 0.01, "Gd": 0.05, "Yb": 0.03}, "lowest_empty_state_shares": {"Si": 0.0, "O": 0.13, "Hf": 0.87, "Gd": 0.0, "Yb": 0.0}, "threshold_shift_V": -1.001, "largest_force_left_eV_per_angstrom": 0.326, "dopants": {"Gd": {"effective_coordination_number": 5.07, "oxygen_bond_angstrom": 2.293, "share_of_its_oxygens_on_Si": 0.72, "share_of_its_oxygens_on_Hf": 0.28}, "Yb": {"effective_coordination_number": 4.79, "oxygen_bond_angstrom": 2.176, "share_of_its_oxygens_on_Si": 0.56, "share_of_its_oxygens_on_Hf": 0.38}}, "Si_O_Si_bridges": 38, "oxygens_on_one_Si": 20, "O_O_bonds": 0}, "structure_from_the_learned_potentials": {"cell_angstrom": [10.5, 10.5, 29.0], "elements": "Si Si Si O O Si O Si O O O O O Si O Si O Si O O O Si O O Si O O O O O Si Si Si O Si Si O Si O O O O Si O Si O O O O O Si Si O O O Si Si O O O Si O O Si O O O O O O O O Hf O O O Hf O O O O O O O O O O O Hf Hf O O O O Hf O Hf Hf Hf Hf Hf O O O O Hf O Hf O Hf Hf O O O O Hf O O Hf O Hf Hf Hf O O Hf Hf O Hf Hf O O O O Hf O O O O O O O O O Gd O Gd O O O O Gd Yb Gd Yb O O O Yb O O O O Yb", "tags": "10000010011110101010001000001111110011000001101000111111111011110110100012221221221222211111122111212121121212221121112221122111221221211122122111111111111111111111", "positions_angstrom": [[2.24, 2.516, 11.042], [4.351, 6.326, 8.679], [2.448, 8.462, 7.83], [2.838, 4.144, 5.99], [7.627, 9.33, 5.133], [5.653, 1.527, 7.58], [5.159, 0.736, 8.866], [7.677, 0.293, 5.827], [6.146, 0.677, 6.26], [4.711, 6.377, 12.516], [7.483, 5.074, 12.072], [3.879, 6.533, 10.18], [1.094, 6.668, 13.681], [7.079, 5.138, 5.933], [7.133, 9.326, 10.372], [1.261, 4.443, 6.24], [0.792, 6.21, 9.836], [0.442, 7.311, 6.181], [3.829, 9.776, 10.666], [1.574, 8.473, 6.447], [0.241, 3.421, 5.439], [9.214, 2.897, 5.755], [9.297, 0.329, 14.449], [8.537, 1.519, 5.096], [8.112, 7.9, 5.763], [5.745, 7.101, 8.521], [7.882, 7.853, 7.384], [10.353, 6.924, 7.632], [9.413, 4.526, 10.007], [4.655, 9.073, 12.865], [0.164, 7.589, 9.126], [8.634, 9.876, 10.269], [8.569, 5.562, 11.03], [1.14, 8.416, 11.959], [7.291, 6.694, 8.373], [4.309, 4.074, 6.669], [6.358, 7.622, 14.408], [3.059, 2.058, 17.081], [3.362, 9.729, 8.178], [4.557, 2.524, 6.981], [8.149, 4.062, 5.371], [8.451, 0.153, 7.245], [8.473, 1.536, 8.113], [9.544, 8.597, 9.7], [3.732, 0.248, 9.399], [7.405, 5.312, 7.524], [1.45, 8.535, 9.076], [3.285, 7.091, 7.745], [7.002, 2.208, 8.183], [9.685, 7.836, 5.328], [8.731, 9.864, 13.243], [5.819, 9.099, 13.983], [7.82, 6.52, 9.882], [9.675, 6.48, 11.847], [1.33, 3.638, 10.284], [1.555, 7.238, 15.23], [9.37, 1.825, 15.308], [8.911, 0.844, 9.53], [9.21, 10.258, 11.769], [4.376, 4.826, 8.103], [0.032, 7.536, 12.73], [2.943, 3.517, 12.186], [5.285, 9.912, 15.229], [0.438, 4.65, 9.396], [0.984, 4.418, 7.86], [2.95, 1.634, 9.833], [10.5, 2.629, 14.536], [9.368, 2.627, 7.353], [2.507, 0.35, 14.309], [7.318, 6.586, 5.198], [1.026, 5.926, 5.602], [5.529, 4.662, 5.743], [6.382, 6.548, 19.678], [3.943, 6.366, 22.081], [6.431, 1.119, 23.84], [3.944, 9.865, 22.083], [2.486, 2.823, 20.088], [6.473, 6.366, 21.884], [1.226, 6.362, 21.905], [0.35, 5.869, 18.974], [6.43, 4.617, 23.838], [3.631, 1.112, 23.901], [0.932, 6.03, 16.084], [8.87, 8.114, 23.904], [1.185, 4.612, 23.861], [6.43, 8.122, 23.834], [9.2, 2.859, 22.089], [2.757, 5.645, 18.063], [1.09, 9.899, 19.741], [7.846, 4.313, 16.923], [5.112, 8.074, 20.25], [7.919, 5.877, 18.272], [8.381, 3.468, 19.619], [6.472, 9.873, 21.88], [2.482, 6.363, 23.484], [3.619, 2.957, 18.367], [9.437, 7.399, 18.791], [4.488, 4.881, 17.228], [10.318, 1.11, 22.384], [4.33, 9.9, 19.658], [7.723, 9.864, 23.468], [9.708, 3.711, 17.206], [1.227, 9.864, 21.903], [4.857, 9.991, 17.836], [10.31, 0.986, 20.198], [2.482, 2.861, 23.484], [5.588, 4.65, 20.176], [10.315, 4.61, 22.386], [5.255, 1.21, 20.243], [7.723, 6.363, 23.471], [2.482, 9.863, 23.485], [9.2, 9.862, 22.087], [0.264, 8.053, 20.326], [9.177, 7.595, 16.819], [6.475, 2.862, 21.881], [9.694, 9.51, 16.346], [1.633, 1.386, 12.024], [10.287, 9.379, 18.258], [7.723, 2.86, 23.47], [3.63, 8.113, 23.9], [5.062, 4.615, 22.365], [9.493, 2.095, 18.697], [2.046, 6.502, 19.844], [1.227, 2.857, 21.902], [3.946, 2.864, 22.085], [6.502, 2.818, 19.675], [1.032, 4.597, 17.388], [2.648, 8.549, 19.411], [5.06, 8.117, 22.362], [5.063, 1.115, 22.364], [3.105, 7.589, 15.326], [1.186, 8.114, 23.861], [8.869, 4.61, 23.902], [4.762, 4.878, 15.348], [10.316, 8.113, 22.386], [7.847, 7.893, 19.774], [9.808, 1.113, 16.752], [2.685, 4.73, 20.506], [1.187, 1.115, 23.861], [8.873, 1.11, 23.903], [7.544, 5.553, 15.499], [9.2, 6.362, 22.092], [3.629, 4.614, 23.899], [2.18, 0.739, 17.388], [3.248, 9.737, 16.057], [0.924, 3.083, 18.944], [6.328, 0.826, 16.643], [7.536, 1.428, 18.454], [6.11, 3.624, 17.716], [2.676, 0.706, 20.049], [0.888, 8.709, 15.535], [2.85, 5.796, 11.976], [2.546, 9.917, 12.428], [5.414, 8.159, 11.017], [7.062, 7.476, 16.456], [7.688, 9.579, 16.344], [9.431, 8.414, 13.592], [5.476, 6.542, 17.786], [2.001, 2.338, 14.089], [2.213, 3.257, 16.265], [7.889, 2.457, 15.582], [7.128, 9.838, 13.308], [4.296, 1.69, 16.137], [6.15, 5.55, 13.799]]}, "structure_after_r2SCAN": {"cell_angstrom": [10.5, 10.5, 29.0], "elements": "Si Si Si O O Si O Si O O O O O Si O Si O Si O O O Si O O Si O O O O O Si Si Si O Si Si O Si O O O O Si O Si O O O O O Si Si O O O Si Si O O O Si O O Si O O O O O O O O Hf O O O Hf O O O O O O O O O O O Hf Hf O O O O Hf O Hf Hf Hf Hf Hf O O O O Hf O Hf O Hf Hf O O O O Hf O O Hf O Hf Hf Hf O O Hf Hf O Hf Hf O O O O Hf O O O O O O O O O Gd O Gd O O O O Gd Yb Gd Yb O O O Yb O O O O Yb", "tags": "10000010011110101010001000001111110011000001101000111111111011110110100012221221221222211111122111212121121212221121112221122111221221211122122111111111111111111111", "positions_angstrom": [[2.265, 2.363, 11.051], [4.351, 6.326, 8.679], [2.448, 8.462, 7.83], [2.838, 4.144, 5.99], [7.627, 9.33, 5.133], [5.653, 1.527, 7.58], [5.21, 0.697, 8.854], [7.677, 0.293, 5.827], [6.146, 0.677, 6.26], [4.994, 5.975, 12.48], [7.592, 4.731, 12.026], [3.929, 6.486, 10.206], [1.042, 6.238, 13.657], [7.079, 5.138, 5.933], [7.169, 9.301, 10.182], [1.261, 4.443, 6.24], [0.805, 6.116, 9.824], [0.442, 7.311, 6.181], [3.985, 9.702, 10.678], [1.574, 8.473, 6.447], [0.241, 3.421, 5.439], [9.214, 2.897, 5.755], [9.254, -0.035, 14.411], [8.537, 1.519, 5.096], [8.112, 7.9, 5.763], [5.745, 7.101, 8.521], [7.882, 7.853, 7.384], [10.353, 6.924, 7.632], [9.42, 4.399, 9.899], [4.659, 8.634, 12.897], [0.205, 7.508, 9.142], [8.678, 9.822, 10.203], [8.572, 5.359, 10.964], [1.297, 8.042, 11.976], [7.291, 6.694, 8.373], [4.309, 4.074, 6.669], [6.445, 7.138, 14.454], [3.216, 1.552, 17.081], [3.362, 9.729, 8.178], [4.557, 2.524, 6.981], [8.149, 4.062, 5.371], [8.451, 0.153, 7.245], [8.473, 1.536, 8.113], [9.577, 8.512, 9.697], [3.812, 0.18, 9.419], [7.405, 5.312, 7.524], [1.481, 8.475, 9.103], [3.285, 7.091, 7.745], [7.002, 2.208, 8.183], [9.685, 7.836, 5.328], [8.768, 9.511, 13.18], [5.885, 8.585, 13.973], [7.762, 6.41, 9.908], [9.662, 6.29, 11.764], [1.34, 3.502, 10.296], [1.651, 6.776, 15.147], [9.526, 1.393, 15.272], [8.959, 0.818, 9.516], [9.208, 10.079, 11.747], [4.376, 4.826, 8.103], [0.113, 7.206, 12.686], [2.973, 3.327, 12.209], [5.468, 9.452, 15.217], [0.475, 4.553, 9.403], [0.984, 4.418, 7.86], [3.003, 1.552, 9.818], [10.639, 2.205, 14.487], [9.368, 2.627, 7.353], [2.58, -0.016, 14.285], [7.318, 6.586, 5.198], [1.026, 5.926, 5.602], [5.529, 4.662, 5.743], [6.771, 6.023, 19.68], [4.372, 5.848, 22.034], [6.859, 0.602, 23.793], [4.372, 9.348, 22.036], [2.829, 2.329, 20.062], [6.901, 5.848, 21.836], [1.654, 5.844, 21.857], [0.671, 5.396, 18.957], [6.858, 4.1, 23.79], [4.059, 0.594, 23.854], [1.154, 5.552, 16.062], [9.298, 7.596, 23.856], [1.613, 4.095, 23.813], [6.859, 7.605, 23.786], [9.628, 2.341, 22.042], [3.051, 5.165, 18.003], [1.454, 9.424, 19.665], [8.127, 3.86, 16.917], [5.49, 7.559, 20.218], [8.266, 5.347, 18.327], [8.783, 2.933, 19.65], [6.9, 9.355, 21.832], [2.91, 5.845, 23.437], [3.892, 2.477, 18.291], [9.755, 6.926, 18.778], [4.792, 4.334, 17.306], [10.746, 0.593, 22.336], [4.672, 9.383, 19.66], [8.151, 9.346, 23.421], [9.988, 3.249, 17.205], [1.655, 9.346, 21.856], [5.12, 9.494, 17.825], [10.712, 0.496, 20.156], [2.91, 2.344, 23.436], [5.966, 4.123, 20.163], [10.743, 4.093, 22.339], [5.649, 0.688, 20.2], [8.151, 5.846, 23.423], [2.91, 9.345, 23.437], [9.628, 9.344, 22.04], [0.646, 7.567, 20.27], [9.356, 7.167, 16.835], [6.903, 2.344, 21.834], [9.87, 9.062, 16.363], [1.758, 1.142, 12.0], [10.564, 8.913, 18.234], [8.151, 2.342, 23.422], [4.059, 7.595, 23.853], [5.49, 4.098, 22.317], [9.856, 1.608, 18.666], [2.382, 6.024, 19.789], [1.656, 2.34, 21.854], [4.374, 2.347, 22.038], [6.915, 2.29, 19.68], [1.291, 4.136, 17.39], [3.003, 8.056, 19.358], [5.489, 7.599, 22.315], [5.491, 0.598, 22.316], [3.206, 7.117, 15.035], [1.614, 7.597, 23.814], [9.297, 4.092, 23.854], [5.007, 4.334, 15.425], [10.744, 7.596, 22.339], [8.204, 7.397, 19.791], [10.048, 0.659, 16.676], [3.044, 4.24, 20.419], [1.615, 0.597, 23.814], [9.301, 0.592, 23.855], [7.746, 5.122, 15.525], [9.628, 5.845, 22.044], [4.057, 4.097, 23.852], [2.363, 0.224, 17.488], [3.394, 9.284, 15.998], [1.256, 2.619, 18.93], [6.514, 0.395, 16.676], [7.909, 0.926, 18.461], [6.439, 3.085, 17.736], [3.055, 0.215, 20.039], [1.031, 8.247, 15.544], [3.039, 5.649, 12.1], [2.638, 9.622, 12.388], [5.61, 8.022, 10.981], [7.256, 7.033, 16.465], [7.873, 9.136, 16.34], [9.572, 8.134, 13.548], [5.804, 6.0, 17.823], [2.154, 2.013, 14.077], [2.336, 2.713, 16.265], [8.09, 2.08, 15.62], [7.167, 9.233, 13.137], [4.402, 1.121, 16.098], [6.329, 5.079, 13.807]]}, "run_times": ["melt and quench of 2 cells with the learned potential PET-MAD, 64 runs (164 atoms): 2,868 to 4,470 s each on 4 vCPUs (AMD EPYC, Intel Xeon).", "r²SCAN relaxation in VASP, 128 runs (164 atoms): 917 to 5,126 s each on 16 vCPUs (AMD EPYC, Intel Xeon).", "HSE06 single point in VASP, 4 runs (164 atoms): 1,371 to 2,022 s each on 16 vCPUs (AMD EPYC, Intel Xeon)."]}